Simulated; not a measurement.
{"formula": "La3In3Al", "space_group": "C2/m", "property": "orbital make-up of the electronic states", "method": {"name": "r²SCAN, with Löwdin's projections of the states", "program": "our DFT code", "known_error": "In our tests on 61 crystals, our DFT code and VASP agreed within 0.05 eV on a centre and 1 point on a share nine times in ten, but another choice of orbitals often changes a share by 10 to 60% of itself, and typically moves a centre by 0.1 eV, or by 0.3 for an early metal's d and 0.7 for a metal's p."}, "notes": ["Our DFT code projects the states on free atoms' orbitals, made orthogonal by Löwdin's method, and our own script averages over energy, so counts and shares are approximate.", "A shell's centre is the mean energy of the middle 80% of its filled states, over all its element's atoms, and its marks are the means around their 10% and 90% points. Its count includes its share of the bonds, so a formally empty shell has one too.", "Energies are from the Fermi level, and states are counted down to −12 eV, or −17 for La 5d, In 5s, In 5p and Al 3p. A shell may have gaps between its marks, so its centre is a mean and needn't be a level. Weight in a distant band can pull a mark far out, and the centre too.", "Densities of states are of both spins, and are converged to about 5%, except beside narrow peaks and in dips. Those at the Fermi level are averaged over about 0.1 eV, so beside a steep edge they take in its tail.", "The rest of the states lies in shells that aren't named, such as most elements' outer s, or in no orbital, as between the atoms. Most metals' empty p shells aren't projected on, so their neighbours' counts and shares take in part of that weight.", "The d shell of La is wide enough to take in part of the neighbours' states, so its weight in the filled states and at the Fermi level can be too high.", "The f shell of La is empty in the free atom, so its count is mixed in from other states, and its weight in the filled states and at the Fermi level depends much on the projection.", "These states are calculated without spin–orbit coupling, which would split In 5p.", "The remaining notes are on the crystal's structure and ground state.", "r²SCAN can give a metal moments that are too large, or that the real one lacks, and can choose the wrong order."], "values": {"filled_shells": {"La 5d": {"electrons_per_atom": 2.1, "centre_eV": -1.44, "lower_mark_eV": -5.2, "upper_mark_eV": -0.2}, "La 4f": {"electrons_per_atom": 0.1, "centre_eV": -1.01, "lower_mark_eV": -3.5, "upper_mark_eV": -0.2}, "In 5s": {"electrons_per_atom": 1.1, "centre_eV": -5.44, "lower_mark_eV": -7.1, "upper_mark_eV": -2.7}, "In 5p": {"electrons_per_atom": 2.2, "centre_eV": -1.67, "lower_mark_eV": -5.0, "upper_mark_eV": -0.4}, "Al 3p": {"electrons_per_atom": 2.1, "centre_eV": -2.46, "lower_mark_eV": -6.2, "upper_mark_eV": -0.7}}, "states_at_the_fermi_level_per_eV_per_atom": 0.51, "mean_states_per_eV_per_atom_in_ranges_from_the_fermi_level": {"−1.5 to 0 eV": 0.86, "−0.3 to 0 eV": 0.76, "0 to 0.3 eV": 0.46, "0 to 1.5 eV": 0.74}, "shares_at_the_fermi_level_percent": {"La 5d": 62, "In 5p": 23, "La 4f": 5, "Al 3p": 4, "In 5s": 2, "the rest": 5}, "states_at_the_fermi_level_per_eV_per_atom_of_its_element": {"La 5d": 0.73, "La 4f": 0.058, "In 5s": 0.019, "In 5p": 0.27, "Al 3p": 0.14}}, "structure": {"cell": {"a": 11.85, "b": 4.785, "c": 15.754, "beta": 109.55}, "sites": [["La", "4i", 0.0312, 0, 0.3829], ["La", "4i", 0.1001, 0, 0.9194], ["La", "4i", 0.2437, 0, 0.2274], ["In", "4i", 0.3597, 0, 0.46], ["In", "4i", 0.3868, 0, 0.925], ["In", "4i", 0.4655, 0, 0.7655], ["Al", "4i", 0.2596, 0, 0.6124]], "relaxed_in": "r²SCAN", "starting_structure": "a calculated one from the Alexandria database"}, "ground_state": {"method": "r²SCAN", "program": "our DFT code", "energy_above_hull_meV_per_atom": 23, "magnetic_order": "ferromagnetic"}, "notes_on_the_results": {"notes": ["Within 1.5 eV of the Fermi level the density of states, per eV and atom and averaged over about 0.1 eV, is highest (1.25) at the upper end of that range. Within 1.5 eV of the Fermi level it is lowest (0.43) at +0.10 eV."]}, "run_times": {"this_property": ["Our DFT code, r²SCAN single point with density of states (14 atoms, 8×8×8 k-mesh, 15×15×15 k-mesh for the density of states, spin-polarised): 11 min on 16 vCPUs (AMD EPYC)."]}}